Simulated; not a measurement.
{"formula": "Ba3Sc2O7", "space_group": "I4/mmm", "property": "Bader charges", "method": {"name": "r²SCAN, with Bader's analysis of the density", "program": "our DFT code", "known_error": "In our tests on over 100 crystals, our DFT code's and VASP's mean charges of an element differed by 0.01 e in the median, and by about 0.3 e at most, in perchlorates, where our DFT code's match a calculation with all the electrons."}, "notes": ["Sites are numbered by element in the order of the structure's list, and are given only where an element's atoms differ by 0.05 e or more.", "A Bader charge is not an oxidation state: in a salt it's usually smaller, and in an alloy it also counts how the atoms share the space.", "Our own script averages the atoms' charges, and gives any maximum of the density on a bond between two like atoms of a non-metal or metalloid to those atoms.", "Electrons between the atoms, as in an electride, count as an atom's unless the density has a maximum there.", "The remaining notes are on the crystal's structure and ground state.", "Without a U, r²SCAN can turn an insulating oxide or halide with moments into a metal.", "r²SCAN can give a metal moments that are too large, or that the real one lacks, and can choose the wrong order."], "caution": "The crystal's structure or ground state is in some doubt; see the notes after the results.", "values": {"mean_charges_e": {"Ba": 1.56, "Sc": 2.06, "O": -1.26}, "charges_of_unlike_sites_e": {"O1": -1.19, "O2": -1.28, "O3": -1.26}, "mean_basin_volumes_Å3": {"Ba": 23.5, "Sc": 8.1, "O": 14.6}}, "structure": {"cell": {"a": 4.179, "c": 21.649}, "sites": [["Ba", "2a", 0, 0, 0], ["Ba", "4e", 0, 0, 0.1832], ["Sc", "4e", 0, 0, 0.4031], ["O", "2b", 0, 0, 0.5], ["O", "4e", 0, 0, 0.3058], ["O", "8g", 0, 0.5, 0.096]], "relaxed_in": "r²SCAN", "starting_structure": "a calculated one from the Alexandria database"}, "ground_state": {"method": "r²SCAN", "program": "our DFT code", "energy_above_hull_meV_per_atom": 81, "magnetic_order": "ferromagnetic", "kind_of_order_is_decided_in_this_method": false}, "notes_on_the_results": {"notes": ["The remaining notes are on the crystal's structure and ground state.", "The magnetic order is undecided, since the lowest states are too close to rank with confidence."]}, "run_times": {"this_property": ["Our DFT code, r²SCAN single point with Bader charges (12 atoms, 576 k-points, spin-polarised): 20 s on 16 vCPUs (AMD EPYC)."]}}